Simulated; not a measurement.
{"formula": "Ta4W3Pd", "space_group": "Pmmm", "property": "electric field gradients and quadrupole couplings", "method": {"name": "r²SCAN", "program": "our DFT code", "known_error": "In our tests on 74 crystals, 83 quadrupole couplings of various elements lay typically 10% from the measured ones, and within 25% four times in five, though small ones can be far off."}, "notes": ["The gradients are for atoms at rest. Vzz is the tensor's principal value of largest size. A coupling is the size of eQVzz/h, for the isotope's tabulated quadrupole moment Q (Stone, IAEA, INDC(NDS)-0833, 2021). A site's number counts its element's sites in the structure's order.", "Spin–orbit coupling is left out, which can move the gradients at and beside Ta and W. In our tests it moved some heavy elements' by next to nothing, and Bi's in Bi₂Se₃ by over half.", "The gradient at Pd is what is left of large parts that cancel. In our repeats of gradients over 0.3 × 10²¹ V/m² that passed our other checks, our DFT code's and VASP's sizes differed by over a quarter at 3 of 36 sites of Pd and 12 of 55 of Pt.", "We haven't compared a gradient at W1 and W2 with measurement, so the known error doesn't cover it."], "caution": "Some of these results are doubtful; see the notes after them.", "structure": {"cell": {"a": 3.247, "b": 4.567, "c": 9.028}, "sites": [["Ta", "1a", 0, 0, 0], ["Ta", "1c", 0, 0, 0.5], ["Ta", "2r", 0, 0.5, 0.2461], ["W", "1f", 0.5, 0.5, 0], ["W", "2s", 0.5, 0, 0.2555], ["Pd", "1h", 0.5, 0.5, 0.5]], "relaxed_in": "r²SCAN", "starting_structure": "a calculated one from the Alexandria database"}, "values": {"sites": {"Ta1": {"Vzz_1e21_V_per_m2": 6.09, "asymmetry": 0.48, "isotope": "181Ta", "quadrupole_coupling_size_MHz": 467, "highest_NQR_line_MHz": 97.7}, "Ta2": {"Vzz_1e21_V_per_m2": 18.4, "asymmetry": 0.32, "isotope": "181Ta", "quadrupole_coupling_size_MHz": 1414, "highest_NQR_line_MHz": 300}, "Ta3": {"Vzz_1e21_V_per_m2": 8.93, "asymmetry": 0.94, "isotope": "181Ta", "quadrupole_coupling_size_MHz": 684, "highest_NQR_line_MHz": 133}, "W1": {"Vzz_1e21_V_per_m2": 2.9, "asymmetry": 0.4}, "W2": {"Vzz_1e21_V_per_m2": -13.4, "asymmetry": 0.36}, "Pd": {"Vzz_1e21_V_per_m2": 7.12, "asymmetry": 0.44, "Vzz_axis": "along a", "isotope": "105Pd", "quadrupole_coupling_size_MHz": 114, "highest_NQR_line_MHz": 32.9}}}, "ground_state": {"method": "r²SCAN", "program": "our DFT code", "energy_above_hull_meV_per_atom": 63, "magnetic_order": "none"}, "notes_on_the_results": {"notes": ["By Löwdin's projections, Pd's d orbitals hold 9.09 electrons, and dxy + dx²−y² − (dxz + dyz)/2 − dz² is −0.04, with z along the axis of Vzz. These counts move charge from anions to cations, so they compare only between sites with like neighbours, and to about 0.03 electron. A positive imbalance makes Vzz more positive, but uneven p orbitals, which aren't counted, often outweigh it.", "At Ta1, Ta2, Ta3, W1 and W2, a coarser mesh of k-points may change the gradient by up to a quarter, or by 0.04 × 10²¹ V/m² where it is small.", "Where the asymmetry is near 1, Vzz's sign and axis say little."]}, "run_times": {"this_property": ["Our DFT code, r²SCAN single point with electric field gradients, 2 runs (8 atoms): 19 s (1,400 k-points) and 43 s (2,808 k-points) on 16 vCPUs (Intel Xeon).", "Our DFT code, r²SCAN single point (8 atoms, 640 k-points): 48 s on 4 vCPUs (Intel Xeon).", "Together these used 20 vCPU-minutes."]}}